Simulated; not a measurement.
{"formula": "CaMn2O6", "space_group": "C2/m", "property": "magnetocrystalline anisotropy and orbital moments", "method": {"name": "r²SCAN with spin–orbit coupling, in the projected form, by second variation", "program": "dft", "known_error": "On insulators with first-row d³ or high-spin d⁵ ions in our tests, it missed the measured anisotropy by up to 0.35 meV per magnetic atom. On eight of those in the DFT code, second variation missed by up to 0.13 meV, which was half of that crystal's measured value, and gave the wrong sign for one with a tiny anisotropy. r²SCAN has no unique form for spins that can tilt. On 60 random magnets with small cells, in the DFT code but with older PAW data and coarser k-meshes, the spin–orbit part in its multicollinear form, which we trust less, differed from the projected form's by a median of 21%, and had the other sign for 6. In the projected form, second variation came within 10% of self-consistent runs for 56 of the 58 of those that had both."}, "notes": ["These values belong to the calculated collinear order, which may well not be the real one, and another order would have others.", "An element's sites are numbered as they come in the structure.", "The remaining notes are on the crystal's structure and ground state.", "In our tests on oxides, the gap in r²SCAN with a U missed measured ones by 0.5 eV on average, and was about as often too wide as too narrow.", "r²SCAN+U can choose the wrong magnetic order, or give one to a crystal that really has none."], "caution": "Some of these results are doubtful; see the notes after them.", "values": {"anisotropy_constant_MJ_per_m3": 0.15, "anisotropy_energy_meV_per_magnetic_atom": 0.049, "easy_axis": "[0.04 0 1]", "hard_axis": "b", "direction_is_clear_of_the_known_error": false, "orbital_moments_μB": {"spins along [0.04 0 1]": {"Mn": -0.014, "O1": 0.001, "O2": 0.002}, "spins along [1 0 −0.02]": {"Mn": -0.014, "O1": 0.003, "O2": 0.003}}}, "structure": {"cell": {"a": 4.717, "b": 8.885, "c": 5.057, "beta": 90.49}, "sites": [["Ca", "2a", 0, 0, 0], ["Mn", "4h", 0, 0.3445, 0.5], ["O", "4i", 0.387, 0, 0.7169], ["O", "8j", 0.1573, 0.1782, 0.315]], "relaxed_in": "r²SCAN+U (U = 1.7 eV on Mn)", "starting_structure": "a calculated one from the Open Quantum Materials Database"}, "ground_state": {"method": "r²SCAN+U", "program": "dft", "energy_above_hull_meV_per_atom": 176, "magnetic_order": "antiferromagnetic", "kind_of_order_is_decided_in_this_method": false}, "notes_on_the_results": {"notes": ["In the calculated order, spins are parallel out to 2.76 Å, and opposed in all of the Mn–Mn pairs at 2.90 Å. The real crystal's pattern can be another.", "Spin–orbit coupling is added to the collinear state by second variation. In r²SCAN the spin moments within atomic spheres are Mn ±2.25, O1 ±0.03, O2 ±0.35 μB. This calculation leaves out the U, so its moments and gap differ from the ground state's. The magnetic atoms are taken to be those of Mn. Without spin–orbit coupling, and on a rough k-mesh, the gap is about 0.5 eV.", "The easiest direction comes out as [0.04 0 1]. Spins along [1 0 −0.02] cost 0.049 meV per magnetic atom more, and along b, the hardest, 0.095. The barrier between the first two is K = 0.147 MJ/m³. K is less than semilocal functionals usually miss by in an insulator, so which direction is easier isn't settled.", "In meV per magnetic atom, the energy along [1 0 −0.02] less that along [0.04 0 1] is made of −0.003 from spin–orbit coupling in second variation and +0.052 from the dipolar fields between the atoms (without a sample's shape). Half the change in each element's spin–orbit energy is Ca +0.000, Mn +0.007, O −0.010. That splits what two elements cause together equally between them, and would add up to the first part if second order were exact.", "Orbital moments are means over a site's atoms, projected on orthogonalised (Löwdin) atomic orbitals, in second variation, and positive where parallel to the atom's spin.", "The dipolar part is summed over the spin density of the run without spin–orbit coupling. It leaves out each atom's field on itself, taking an atom to be all the points that lie nearest to it. With touching spheres as the atoms, it would be +0.055 meV per magnetic atom, in place of +0.052.", "In its projected form, r²SCAN sees the spin density only along the direction that is being tested, so a tilt of the spins away from that direction has no exchange field.", "The finest k-mesh has 576 points, with a smearing of 0.05 eV. The directions are compared by their free energies at that smearing. The PAW data and the cutoff, of 594 eV, are the defaults of the DFT code.", "The anisotropy is for 0 K, and includes the dipolar energy. We haven't tested the orbital moments against measurements. The anisotropy belongs to the distorted crystal, and can be quite different in space group P-31m, with which the relaxation began.", "The remaining notes are on the crystal's structure and ground state.", "The crystal's relaxation began in space group P-31m with 9 atoms in the primitive cell, and didn't keep that symmetry.", "The magnetic order is undecided, since the states that were compared may fill their orbitals differently.", "Against the structure on which the magnetic orders were first compared, the lowest one's relaxation strains the crystal by up to 4.7% and shifts atoms by up to 0.19 Å."]}, "run_times": {"this_property": ["r²SCAN single point (18 atoms, 72 k-points, spin-polarised): 22 s on 4 vCPUs (Intel Xeon).", "NumPy and SciPy, dipolar sum over the spin density: 10 s on 4 vCPUs (Intel Xeon).", "r²SCAN single point with force-theorem magnetic anisotropy, continued from the converged state (18 atoms, 72 k-points, 576-point k-mesh for the non-self-consistent bands, spin-polarised): 5.2 min on 4 vCPUs (Intel Xeon).", "Together these used 23 vCPU-minutes."]}}